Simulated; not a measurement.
{"film": "amorphous In–Ga–Zn oxide (In:Ga:Zn = 4:2:3)", "defect": "one added H", "series": "Added H atoms in amorphous In–Ga–Zn oxide (In:Ga:Zn = 4:2:3), from site to site", "method": "Plane-wave PAW DFT in our DFT code, at the one k-point (¼, ¼, ¼) and at the film's own fixed lattice. r²SCAN found the structures, with the middle of a smooth cutoff at 330 eV in the searches and then at 540 eV. HSE06, DD-PBE0 and HISS are single points at those structures, at 510 eV. DD-PBE0 has 1/ε∞ = 0.267 of exact exchange, by the film's calculated ε∞, and HISS is a double range-separated hybrid. An even number of electrons was relaxed without spin, and then tested for a lower magnetic state in r²SCAN, but in the hybrids only at saddles with a narrow gap. \"HSE06, relaxed\" is no single point, but has each structure converged again in HSE06. At each charge DFT relaxed starting structures about the site, and for a full shell that stayed there a learned potential proposed more. The lowest form at the site was taken, which needn't be the lowest in the cell. Where hops were searched, it then settled, step by step, into any lower minimum that it reaches with its electrons kept, either over less than 0.2 eV or, if that minimum is no hop away, by a way no higher than its lowest hop. Values are for the settled form unless they say otherwise. H was searched throughout one sphere, of radius 3.5 Å about an O, so its forms lie at different places. At +1 it's a hydroxyl. At −1 it was searched as H⁻ on metal, and separately as a hydroxyl beside two electrons that metals trap within 4.2 Å of the H, and a level takes the lower of those in each method unless it says otherwise. That second search mostly began by drawing two metals together as the O between them made way. It had no learned potential, hops or settling, so how fast its form arises is unknown, and charge 0 wasn't started from it. A hop moves an O or H by over 1.5 Å to another site, or changes what an H is bonded to. It keeps any trapped electrons at every minimum and saddle on its way, and in r²SCAN has a barrier back of at least 0.15 eV. Its barrier is r²SCAN's highest saddle over the start, with no zero-point energy or correction for images. Where it has several, those within 0.1 eV of that one were tested too, and some lower ones, as where its prefactor is large. Its rate adds the waiting time over any of them that lengthens the wait by a quarter or more in some method. An untested one may still be the slowest. A rate is along that one way, and counts no time in any minimum but the start. A hop's end may fall further. A single hop may be undone, so these aren't the activation energies of diffusion. Climbing-image nudged elastic bands (NEBs) ran towards the likeliest neighbouring minima. A saddle was sought at each hump, and any that converged was relaxed down both sides, until saddles, or NEBs with no hump, joined the two ends, or a few rounds had run. The lowest hops found are given, with each sort of end in turn. Rates are from harmonic transition-state theory with quantum modes and no thermal expansion, times Skodje and Truhlar's tunnelling factor for a parabolic barrier. A prefactor is one saddle's rate divided by exp(−barrier/kT), so it includes the zero-point energy, which the barrier leaves out. Every method's rate has r²SCAN's prefactor, in which any other mode within 15 cm⁻¹ of zero counts as 15. The modes are the whole cell's, at the lower cutoff. Structures and charges are r²SCAN's. In, Ga and Zn count as bonded to O within 2.65, 2.35 and 2.5 Å, and to H within 2.45, 2.2 and 2.25. A bond to O is broken or made if it passes that by 0.15 Å on both sides. Coordinates are in Å from the O, the vacant site, the H or the middle of two H.", "film's_making": "The film is modelled by 6 cubic, periodic and stoichiometric cells of 168 atoms, with no surface and no hydrogen of their own. A learned potential cooled each from a melt, at 10 K/ps from 1,900 to 700 K, at no pressure. 2 more of this film's cells were dropped for beginning to crystallise. r²SCAN relaxed the cells to zero pressure, though a cube keeps a shear stress of about 1 GPa, and aged them: it put a vacancy (neutral, and +2) or a proton at each O, or a hydride beside each metal atom, relaxed, undid that and relaxed again, and kept any form that was over 0.04 eV lower with no O–O or metal–metal bond. A wider search can still find lower ones. A sputtered or ALD film isn't made so, and its structure may differ.", "known_errors": "At 34 sites r²SCAN's search was repeated with twice the effort and another seed. Of their 50 lowest barriers, 37 stayed within 0.05 eV. The rest moved by a median of 24%, and three several-fold, mostly as the defect began in another form. At the full cutoff and with opposite finite differences, 12 hops' r²SCAN prefactors moved by 0.08 of a decade (root mean square; 20%), but the harmonic approximation itself wasn't tested. Converged again in cells eight times as large, in r²SCAN at the lower cutoff, 61 barriers moved by 0.10 eV (root mean square; 12% of their mean), and most where the defect rearranges the film widely. Nine more had saddles whose filled level lay over r²SCAN's conduction edge or within 0.3 eV of it, and at least four of those ionised. Even with their electrons kept at the defect, the nine fell by 25% on average (17% in HSE06 at those structures), and two by over 75%. At the same structures, 31 r²SCAN barriers differed in VASP by 0.05 eV (root mean square; 6%). Against the RPA at the same structures, 36 barriers of defects with H were on average 12% lower in r²SCAN, and 7 to 8% in HSE06 and DD-PBE0, while HISS's scattered by 12%. For 24 of bare vacancies, the root mean square difference was 5% in HSE06 and DD-PBE0, 10% in r²SCAN and 14% in HISS. ", "lab_check": "We found no measurement of single hops in a film, or of H⁻'s, so only H⁺'s long-range diffusion was tested. For H⁺ in crystalline In₂O₃, HSE06's diffusivity at 450 °C was 6 times the measured one, within our bar of 30 times, but its activation energy was 44% (0.21 eV) too high, which misses our bar of 25%. In amorphous InGaZnO₄, HSE06's diffusivity (a geometric mean of eight cells) was off from four measured ones by a factor of 12 (from the logarithms' root mean square), within the bar of 30, being about 12 times too low at 100 °C and 19 times too high at 400. Its activation energy was 54% (0.44 eV) over the slope through those four, which misses the bar of 25%, and the other methods' were 46 to 68% over. The search was widened after the first comparison, in which HSE06 had a factor of 14 and 61%. The four are from one study, by way of a later paper's figure, of films rich in H whose ratio we took to be 1:1:1, and don't lie on one line: deuterium's slope up to 200 °C is 0.89 eV, and H's from 300 °C is 1.29. In crystalline ZnO, where we set no bar as measured slopes disagree, HSE06's diffusivity at 300 °C was about 85 times two measured ones, which traps may lower. Models of films' anneals and transistors' drift that were built on like calculations have missed their tests against measurements.", "cell": {"atoms": "In32 Ga16 Zn24 O96", "side_Å": 12.93, "film's_density_g/cm³": 6.04}, "site": "cell 2, site 73, an O that was chosen at random, apart from its cell's others", "charges": [{"charge": "+1", "start": {"hydrogen_is": "a hydroxyl", "hydrogen": [{"nearest_O_Å": 0.985, "next_O_Å": 1.74, "between_those_O_Å": 2.7, "nearest_O's_metals": "Zn at 1.93 Å (4 O), Zn at 2.09 Å (4 O), In at 2.34 Å (5 O)", "Bader_charge_e": 0.61}]}, "search": "34 relaxations at neighbouring places, 55 NEBs and 74 saddles", "hops": [{"hop": "the proton moves to another O", "saddles_on_the_way": 3, "at_the_highest": "a rearrangement on the way", "H_moves_Å": [2.74], "film's_change": {"furthest_move": "O by 2.07 Å", "move_over_0.5_Å": "8 O, 2 Zn, 1 In and 2 Ga", "bonds_broken": "3 In–O, 2 Ga–O and 1 Zn–O", "bonds_made": "1 In–O, 1 Ga–O and 1 Zn–O"}, "saddle": {"its_unstable_mode_moves_most": "O", "hydrogen": [{"nearest_O_Å": 0.978, "next_O_Å": 1.71, "between_those_O_Å": 2.66, "nearest_O's_metals": "Zn at 1.88 Å (4 O), Zn at 1.97 Å (4 O)", "Bader_charge_e": 0.6}], "moving_O's_metals": "Zn at 1.88 Å (4 O), Zn at 1.97 Å (4 O)", "atoms_within_3.5_Å_of_the_moving_O_xyz": "O 0.00 0.00 0.00; H 0.62 0.71 -0.25; Zn 0.39 -1.62 -0.86; Zn -1.49 1.22 0.44; O 1.73 2.02 -0.15; O 2.21 -0.66 1.68; O -2.88 -0.19 0.25; O -1.62 2.08 -1.26; Ga 2.30 1.22 1.47; Ga 0.68 -0.91 2.87; O -1.19 -2.78 -0.81; In -2.05 0.64 -2.56; O 1.06 1.43 2.83; O 2.13 -2.51 -0.65; Ga -2.76 -2.00 -0.14; O -1.75 2.09 2.06; O 0.46 -1.86 -2.88; Ga 2.74 1.37 -1.66", "imaginary_wavenumber_cm⁻¹": 36}, "end": {"hydrogen_is": "a hydroxyl", "hydrogen": [{"nearest_O_Å": 1.039, "next_O_Å": 1.46, "between_those_O_Å": 2.49, "nearest_O's_metals": "Ga at 1.89 Å (4 O), In at 2.21 Å (6 O), In at 2.30 Å (5 O)", "Bader_charge_e": 0.62}]}, "end_over_the_start_eV": {"r²SCAN": 0.12, "HSE06": 0.12, "DD-PBE0": 0.13, "HISS": 0.14, "HSE06, relaxed": 0.12}, "barrier_eV": {"r²SCAN": 0.4, "HSE06": 0.43, "DD-PBE0": 0.44, "HISS": 0.5}, "barrier's_range_across_methods": {"eV": 0.1, "percent_of_their_mean": 22}, "repeats": [{"method": "Exact exchange with RPA correlation in our DFT code, on r²SCAN's orbitals, with a screening cutoff of 200 eV and at the same k-point and structures. The program warns of so coarse a mesh, but in one InGaZnO₄ cell a 2×2×2 one moved a level and two barriers by under 0.01 eV (about 1% of a barrier).", "barrier_eV": 0.46}], "zero-point_change_eV": -0.02, "other_saddles_that_slow_it": [{"over_r²SCAN's_highest_eV": {"r²SCAN": -0.07, "HSE06": -0.06, "DD-PBE0": -0.06, "HISS": -0.07}, "imaginary_wavenumber_cm⁻¹": 63, "zero-point_change_eV": -0.02, "prefactor_THz": {"100 °C": 2.2, "250 °C": 2.1, "400 °C": 2.1}}], "rates": {"100 °C": {"prefactor_THz": 3.4, "log10_of_the_rate_per_second": {"r²SCAN": 7.0, "HSE06": 6.6, "DD-PBE0": 6.5, "HISS": 5.7}, "range_in_decades": 1.3, "H's_rate_over_D's": 1.0}, "250 °C": {"prefactor_THz": 3.2, "log10_of_the_rate_per_second": {"r²SCAN": 8.5, "HSE06": 8.2, "DD-PBE0": 8.1, "HISS": 7.6}, "range_in_decades": 0.9, "H's_rate_over_D's": 1.0}, "400 °C": {"prefactor_THz": 3.2, "log10_of_the_rate_per_second": {"r²SCAN": 9.3, "HSE06": 9.1, "DD-PBE0": 9.0, "HISS": 8.6}, "range_in_decades": 0.7, "H's_rate_over_D's": 1.0}}, "notes": ["At the saddle, a run in relaxed HSE06 failed.", "Its rates, and H's over D's (in r²SCAN), count the other saddle given too, while the barrier and the prefactor beside them are those of r²SCAN's highest alone. A height over it is from single points at both saddles, as the search left them, with spin tested only at a narrow gap."]}, {"hop": "the proton moves to another O", "saddles_on_the_way": 2, "H_moves_Å": [0.96], "film's_change": {"furthest_move": "O by 1.86 Å", "move_over_0.5_Å": "5 O and 2 Zn", "bonds_broken": "2 In–O, 1 Ga–O and 1 Zn–O", "bonds_made": "1 In–O, 1 Ga–O and 1 Zn–O"}, "saddle": {"its_unstable_mode_moves_most": "H", "hydrogen": [{"nearest_O_Å": 1.161, "next_O_Å": 1.32, "between_those_O_Å": 2.47, "nearest_O's_metals": "Ga at 1.92 Å (4 O), Ga at 1.96 Å (4 O), In at 2.59 Å (5 O)", "Bader_charge_e": 0.61}], "atoms_within_3.5_Å_of_the_moving_H_xyz": "H 0.00 0.00 0.00; O 0.74 0.86 -0.25; O -0.72 -1.01 0.46; Ga 1.60 0.46 1.41; Zn -2.23 0.28 0.28; Zn -0.54 -2.36 -0.91; Ga 1.82 0.47 -1.83; O -1.97 0.93 -1.49; O 1.61 -1.39 1.61; O 0.28 0.77 2.64; Ga -0.33 -1.61 2.34; O 3.10 -0.51 -0.98; O -2.62 1.28 1.82", "imaginary_wavenumber_cm⁻¹": 754}, "end": {"hydrogen_is": "a hydroxyl", "hydrogen": [{"nearest_O_Å": 1.014, "next_O_Å": 1.63, "between_those_O_Å": 2.63, "nearest_O's_metals": "Ga at 1.99 Å (4 O), Ga at 2.04 Å (4 O), In at 2.42 Å (5 O)", "Bader_charge_e": 0.63}]}, "end_over_the_start_eV": {"r²SCAN": 0.22, "HSE06": 0.29, "DD-PBE0": 0.3, "HISS": 0.4, "HSE06, relaxed": 0.29}, "barrier_eV": {"r²SCAN": 0.73, "HSE06": 0.8, "DD-PBE0": 0.83, "HISS": 0.98, "HSE06, relaxed": 0.8}, "barrier's_range_across_methods": {"eV": 0.25, "percent_of_their_mean": 30}, "zero-point_change_eV": -0.14, "rates": {"100 °C": {"prefactor_THz": 340.0, "log10_of_the_rate_per_second": {"r²SCAN": 4.7, "HSE06": 3.7, "DD-PBE0": 3.4, "HISS": 1.3, "HSE06, relaxed": 3.8}, "range_in_decades": 3.3, "H's_rate_over_D's": 3.8}, "250 °C": {"prefactor_THz": 98.0, "log10_of_the_rate_per_second": {"r²SCAN": 7.0, "HSE06": 6.3, "DD-PBE0": 6.0, "HISS": 4.6, "HSE06, relaxed": 6.3}, "range_in_decades": 2.4, "H's_rate_over_D's": 2.6}, "400 °C": {"prefactor_THz": 52.0, "log10_of_the_rate_per_second": {"r²SCAN": 8.3, "HSE06": 7.7, "DD-PBE0": 7.5, "HISS": 6.4, "HSE06, relaxed": 7.7}, "range_in_decades": 1.9, "H's_rate_over_D's": 2.1}}}, {"hop": "the proton moves to another O", "saddles_on_the_way": 4, "at_the_highest": "H turns on its O", "H_moves_Å": [2.92], "film's_change": {"furthest_move": "O by 1.80 Å", "move_over_0.5_Å": "5 O and 2 Zn", "bonds_broken": "2 In–O, 1 Ga–O and 2 Zn–O", "bonds_made": "1 In–O, 1 Ga–O and 3 Zn–O"}, "saddle": {"its_unstable_mode_moves_most": "H", "hydrogen": [{"nearest_O_Å": 0.968, "next_O_Å": 2.06, "between_those_O_Å": 2.93, "nearest_O's_metals": "Ga at 1.90 Å (4 O), Zn at 2.00 Å (4 O)", "Bader_charge_e": 0.57}], "atoms_within_3.5_Å_of_the_moving_H_xyz": "H 0.00 0.00 0.00; O 0.21 -0.94 -0.08; O -1.14 1.50 0.83; Zn -1.34 1.38 -0.95; Ga 0.49 -1.53 1.70; Zn 0.56 -1.89 -1.81; O -2.53 -0.32 -1.09; O 1.97 1.71 -1.30; Ga 2.70 1.05 0.31; O 1.73 1.66 1.75; O 2.88 -0.75 0.50; O -1.23 -1.48 2.42; O -0.91 1.60 -2.68; In -2.05 0.53 2.48; In 0.10 3.01 1.61", "imaginary_wavenumber_cm⁻¹": 184}, "end": {"hydrogen_is": "a hydroxyl", "hydrogen": [{"nearest_O_Å": 1.008, "next_O_Å": 1.66, "between_those_O_Å": 2.61, "nearest_O's_metals": "Ga at 1.92 Å (4 O), Ga at 1.93 Å (5 O)", "Bader_charge_e": 0.63}]}, "end_over_the_start_eV": {"r²SCAN": 0.31, "HSE06": 0.36, "DD-PBE0": 0.37, "HISS": 0.45, "HSE06, relaxed": 0.36}, "barrier_eV": {"r²SCAN": 0.77, "HSE06": 0.79, "DD-PBE0": 0.8, "HISS": 0.8, "HSE06, relaxed": 0.78}, "barrier's_range_across_methods": {"eV": 0.04, "percent_of_their_mean": 5}, "zero-point_change_eV": -0.05, "rates": {"100 °C": {"prefactor_THz": 110.0, "log10_of_the_rate_per_second": {"r²SCAN": 3.7, "HSE06": 3.3, "DD-PBE0": 3.3, "HISS": 3.2, "HSE06, relaxed": 3.5}, "range_in_decades": 0.5, "H's_rate_over_D's": 1.2}, "250 °C": {"prefactor_THz": 100.0, "log10_of_the_rate_per_second": {"r²SCAN": 6.6, "HSE06": 6.4, "DD-PBE0": 6.3, "HISS": 6.2, "HSE06, relaxed": 6.5}, "range_in_decades": 0.4, "H's_rate_over_D's": 1.2}, "400 °C": {"prefactor_THz": 99.0, "log10_of_the_rate_per_second": {"r²SCAN": 8.3, "HSE06": 8.1, "DD-PBE0": 8.0, "HISS": 8.0, "HSE06, relaxed": 8.1}, "range_in_decades": 0.3, "H's_rate_over_D's": 1.2}}}], "notes": ["The search ended while the defect was still finding lower forms, so few of this one's hops were tried."]}, {"charge": "−1", "start": {"hydrogen_is": "H on metal", "hydrogen": [{"nearest_O_Å": 2.611, "its_metals": "Zn at 1.66 Å (4 O), In at 2.01 Å (4 O)", "Bader_charge_e": -0.46}]}, "search": "22 relaxations at neighbouring places, 13 NEBs and 24 saddles", "ionising": "It can give electrons to the conduction band, as it becomes a hydroxyl. In r²SCAN the lowest such way found has its top 1.08 eV over the start. That is only an upper bound, and has no rate, since the band lies well over its true edge at this k-point. That way is lower than any hop that was found at this charge, so in r²SCAN it would probably ionise first.", "hops": [{"hop": "H moves among the metals", "saddles_on_the_way": 1, "H_moves_Å": [3.7], "film's_change": {"furthest_move": "O by 0.78 Å", "move_over_0.5_Å": "2 O", "bonds_made": "1 Ga–O"}, "saddle": {"its_unstable_mode_moves_most": "H", "hydrogen": [{"nearest_O_Å": 2.245, "its_metals": "In at 1.75 Å (4 O), Ga at 2.15 Å (4 O)", "Bader_charge_e": -0.39}], "atoms_within_3.5_Å_of_the_moving_H_xyz": "H 0.00 0.00 0.00; In 0.93 0.89 -1.19; Ga 0.25 -1.56 1.46; O 0.30 0.13 2.22; O -1.22 -1.94 0.37; O 0.70 -1.06 -2.23; O -2.48 0.74 0.96; In -1.34 -0.89 -2.28; O -0.77 1.90 -1.97; O 2.02 2.03 0.11; Ga -1.34 0.87 2.51; Zn 1.87 1.37 1.88; O 1.78 -2.34 0.66; Zn 1.68 -2.51 -1.37; Zn -2.83 -1.20 1.34; In -2.56 2.14 -0.85", "imaginary_wavenumber_cm⁻¹": 181}, "end": {"hydrogen_is": "H on metal", "hydrogen": [{"nearest_O_Å": 2.381, "its_metals": "In at 1.89 Å (4 O), In at 1.91 Å (4 O)", "Bader_charge_e": -0.39}]}, "end_over_the_start_eV": {"r²SCAN": 0.94, "HSE06": 0.89, "DD-PBE0": 0.89, "HISS": 0.95, "HSE06, relaxed": 0.89}, "barrier_eV": {"r²SCAN": 1.21, "HSE06": 1.19, "DD-PBE0": 1.2, "HISS": 1.3, "HSE06, relaxed": 1.2}, "barrier's_range_across_methods": {"eV": 0.11, "percent_of_their_mean": 9}, "repeats": [{"method": "Exact exchange with RPA correlation in our DFT code, on r²SCAN's orbitals, with a screening cutoff of 200 eV and at the same k-point and structures. The program warns of so coarse a mesh, but in one InGaZnO₄ cell a 2×2×2 one moved a level and two barriers by under 0.01 eV (about 1% of a barrier).", "barrier_eV": 1.15}], "zero-point_change_eV": -0.01, "rates": {"100 °C": {"prefactor_THz": 1.9, "log10_of_the_rate_per_second": {"HSE06": -3.8, "DD-PBE0": -3.9, "HISS": -5.2, "HSE06, relaxed": -3.9}, "range_in_decades": 1.4, "H's_rate_over_D's": 1.1}, "250 °C": {"prefactor_THz": 1.9, "log10_of_the_rate_per_second": {"HSE06": 0.8, "DD-PBE0": 0.7, "HISS": -0.2, "HSE06, relaxed": 0.8}, "range_in_decades": 1.0, "H's_rate_over_D's": 1.1}, "400 °C": {"prefactor_THz": 1.9, "log10_of_the_rate_per_second": {"HSE06": 3.4, "DD-PBE0": 3.3, "HISS": 2.6, "HSE06, relaxed": 3.3}, "range_in_decades": 0.8, "H's_rate_over_D's": 1.1}}, "notes": ["At the saddle, in r²SCAN, the highest filled level lies over the conduction edge or within 0.3 eV of it, so in a larger cell the band may take its electrons."]}]}], "note_on_the_runs": "A run of rough relaxations has up to four, with the time of all and the steps of the longest.", "run_times": ["rough r²SCAN relaxations of a search, in our DFT code, 10 runs (169 atoms): 121 to 969 s each on 8 vCPUs (AMD EPYC, Intel Xeon).", "rough r²SCAN bands, with their saddles and descents, in our DFT code, 68 runs (169 atoms): 116 to 2,790 s each on 8 vCPUs (AMD EPYC, Intel Xeon).", "rough r²SCAN relaxations of a search, in our DFT code, 5 runs (169 atoms): 366 to 565 s each on 4 vCPUs (Intel Xeon).", "r²SCAN saddle search and single point, in our DFT code, 5 runs (169 atoms): 218 to 1,430 s each on 8 vCPUs (AMD EPYC, Intel Xeon).", "single points in HSE06, DD-PBE0, HISS, with the search for lower states, in our DFT code, 6 runs (169 atoms): 38 to 54 s each on one H100.", "r²SCAN relaxation and single point, in our DFT code, 4 runs (169 atoms): 116 to 332 s each on 8 vCPUs (AMD EPYC).", "HSE06 relaxation and single point, in our DFT code, 3 runs (169 atoms): 22 to 23 s each on one H100.", "the whole cell's rough r²SCAN force constants, by finite differences, in our DFT code, 5 runs (169 atoms): 193 to 232 s each on one H100.", "HSE06 saddle search and single point, in our DFT code, 2 runs (169 atoms): 31 to 50 s each on one H100.", "single point with r²SCAN, then the RPA, in our DFT code, 2 runs (169 atoms): 97 to 98 s each on one H100.", "single points in HSE06, DD-PBE0, HISS, with the search for lower states, in our DFT code, 2 runs (169 atoms): 64 to 119 s each on one H200.", "HSE06 saddle search and single point, in our DFT code (169 atoms): 27 s on one H200.", "HSE06 relaxation and single point, in our DFT code (169 atoms): 32 s on one H200.", "the whole cell's rough r²SCAN force constants, by finite differences, in our DFT code, 2 runs (169 atoms): 205 to 212 s each on one H200.", "single point with r²SCAN, then the RPA, in our DFT code, 2 runs (169 atoms): 88 to 95 s each on one H200.", "single points in r²SCAN, HSE06, DD-PBE0, HISS, with the search for lower states, in our DFT code, 2 runs (169 atoms): 45 to 46 s each on one H100."]}